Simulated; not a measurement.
{"formula": "Sc(IO3)3", "space_group": "R-3", "property": "band gap", "method": {"name": "HSE06, without phonons or spin–orbit coupling, but for the values that name the coupling", "program": "dft"}, "notes": ["HSE06's band edges were sought on its k-mesh, at points where the ground state's bands lie at or near their edges, and where its own levels pointed to a narrower gap. So a place that symmetry doesn't fix is usually taken from those bands, and is only rough.", "The change that spin–orbit coupling makes to the gap is from HSE06 made self-consistent with it.", "Coordinates of k are in the reciprocal axes of the conventional cell."], "structure": {"cell": {"a": 9.724, "c": 13.904}, "sites": [["Sc", "6c", 0, 0, 0.1752], ["I", "18f", 0.0043, 0.296, 0.5816], ["O", "18f", 0.0247, 0.7558, 0.5456], ["O", "18f", 0.0267, 0.1835, 0.2669], ["O", "18f", 0.0363, 0.195, 0.9073]], "relaxed_in": "r²SCAN+rVV10", "starting_structure": "a measured one from the Crystallography Open Database"}, "values": {"band_gap_eV": 5.27, "gap_type": "indirect, but nearly direct", "valence_top_at": "near k = (0.07, 0.41, 0.61)", "conduction_bottom_at": "zone-boundary point k = (0, 0, 1.5)", "least_direct_gap_eV": 5.28, "least_direct_gap_at": "zone-boundary point k = (0, 0, 1.5)", "band_gap_with_spin_orbit_eV": 5.22, "gap_type_with_spin_orbit": "direct, or nearly so", "least_direct_gap_with_spin_orbit_eV": 5.22}, "measured": ["Measured on Sc(IO3)3 (P63): band gap 4.52 eV (UV-vis-NIR optical absorption edge)."], "ground_state": {"method": "r²SCAN+rVV10", "program": "dft", "energy_above_hull_meV_per_atom": 0, "band_gap_eV": 4.25, "band_gap_with_spin_orbit_eV": 4.19, "magnetic_order": "none"}, "notes_on_the_results": {"on_the_method": {"known_error": "In our tests on crystals other than halides to which it gave 4 to 6 eV, HSE06 missed 14 measured band gaps by 0.4 eV on average, nearly always too narrow, and 28 edges of absorption by as much, either way."}}, "run_times": {"this_property": ["HSE06 single point with band energies, 2 runs (26 atoms, 3×3×3 k-mesh): 39 s (bands at 7 k-points) and 43 s (bands at 2 k-points) on 16 vCPUs (AMD EPYC).", "HSE06+SOC single point with band energies (26 atoms, 3×3×3 k-mesh, bands at 2 k-points): 5.1 min on 16 vCPUs (AMD EPYC).", "Together these used 1.7 vCPU-hours."]}}